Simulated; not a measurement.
{"formula": "KAc2RuO5", "space_group": "P4/mbm", "property": "magnetic ground state among collinear orders", "method": {"name": "r²SCAN", "program": "dft", "known_error": "On insulators without a U in our tests, it told rightly whether a magnet has a net moment or is an antiferromagnet in 124 of 135, missed measured ordered moments by 0.4 μB on average, and gave an order to 9 of 22 that really have none."}, "notes": ["The moments are spins alone, and a site's is that within a sphere whose radius is about 0.4 of its atom's shortest bond. That holds only a third to three quarters of a 4d or 5d ion's spin.", "A label such as O2 counts that element's sites, in the structure's order.", "The values with spin–orbit coupling rest on a further run, with no atom moved and the spins started along c. All the others leave it out.", "The magnetic orders were compared without spin–orbit coupling, which is strong on Ru, and can change which is lowest."], "caution": "Some of these results are doubtful; see the notes after them.", "values": {"magnetic_order": "antiferromagnetic", "kind_of_order_is_decided_in_this_method": true, "net_moment_μB_per_formula_unit": 0.0, "site_moments_μB": {"Ru": [1.63, -1.63], "O2": [0.15, -0.15]}, "with_spin_orbit": {"sizes_of_spin_moments_μB": {"Ru": 1.62}}, "without_it_on_the_same_k_points": {"sizes_of_spin_moments_μB": {"Ru": 1.63}}, "list_of_orders": [{"order": "the ground state's order (spins opposed in none of the Ru–Ru pairs at 5.11 Å, all at 5.91 Å and none at 7.23 Å)", "energy_meV_per_magnetic_atom": -3.1}, {"order": "spins opposed in half of the Ru–Ru pairs at 5.11 Å, all at 5.91 Å and half at 7.23 Å", "energy_meV_per_magnetic_atom": -1.8}, {"order": "spins opposed in half of the Ru–Ru pairs at 5.11 Å, all at 5.91 Å and all at 7.23 Å", "energy_meV_per_magnetic_atom": -1.3}, {"order": "spins opposed in all of the Ru–Ru pairs at 5.11 Å, all at 5.91 Å and none at 7.23 Å", "energy_meV_per_magnetic_atom": -0.6}, {"order": "parallel spins", "energy_meV_per_magnetic_atom": 0}]}, "structure": {"cell": {"a": 7.23, "c": 5.91}, "sites": [["K", "2a", 0, 0, 0], ["Ac", "4h", 0.1806, 0.6806, 0.5], ["Ru", "2d", 0, 0.5, 0], ["O", "2b", 0, 0, 0.5], ["O", "8k", 0.3712, 0.8712, 0.2412]], "relaxed_in": "r²SCAN", "starting_structure": "a calculated one from the Alexandria database"}, "ground_state": {"method": "r²SCAN", "program": "dft", "energy_above_hull_meV_per_atom": 17}, "notes_on_the_results": {"notes": ["By their coarse meshes of k-points, the list's energies can be several meV off.", "Spins are parallel out to 5.11 Å, and opposed in all of the Ru–Ru pairs at 5.91 Å and in none at 7.23 Å. The spins form alternating (001) layers, 5.9 Å apart.", "This is the lowest state found from nine collinear starts. The list's distances and energies, per Ru, are from rougher runs with fewer k-points, on the structure relaxed from parallel spins. With the full k-points, and relaxed only where that promised a gain, this state lies 3.1 meV per Ru below parallel spins. Relaxing this order promised next to no gain, so its structure is the one to which the parallel start relaxed. The list leaves out further states, from +1.9 up.", "Without a U, the gap in r²SCAN of a compound with moments on an open d shell can be several times too narrow."]}}